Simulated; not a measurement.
{"formula": "LuPtBi", "space_group": "F-43m", "property": "relaxed structure and ground state", "method": {"name": "MS2", "program": "VASP 6.6.1", "in_general": "The crystal is relaxed with density functional theory in VASP, a plane-wave PAW code, using MS2, a meta-GGA functional, with spin. DFT starts from a learned potential's guess (PET-MAD or PET-OMat) where that lies near the starting structure, and from the starting structure too where the guess goes far. A few collinear magnetic orders are tried wherever a moment survives, and the relaxation keeps the starting symmetry unless such an order lowers it. All this is at 0 K, for perfectly ordered crystals, without zero-point energy, spin–orbit coupling, a Hubbard U or long-range dispersion forces. VASP gives the energies, forces and stresses, and our own optimiser moves the atoms and the cell, with the stress corrected for the finite cutoff. In our tests, runs on one structure settled in states up to 0.17 eV per atom apart, and volumes were up to 8% too small."}, "values": {"volume_Å3_per_atom": 23.67, "density_g_per_cm3": 13.54, "formation_energy_eV_per_atom": -0.985, "band_gap_eV": 0.0, "magnetic_order": "none"}, "structure": {"cell": {"a": 6.573}, "sites": [["Lu", "4a", 0, 0, 0], ["Pt", "4c", 0.25, 0.25, 0.25], ["Bi", "4b", 0.5, 0.5, 0.5]], "relaxed_in": "MS2", "starting_structure": "a calculated one from the Materials Project", "before_relaxation": {"space_group": "F-43m", "cell": {"a": 6.612}, "sites": [["Lu", "4a", 0, 0, 0], ["Pt", "4c", 0.25, 0.25, 0.25], ["Bi", "4b", 0.5, 0.5, 0.5]]}}, "notes_on_the_results": {"notes": ["Relaxed LuPtBi: space group F-43m, 3 atoms in the primitive cell, 23.67 Å³ per atom, 13.54 g/cm³", "Neighbours: Lu has 4 Pt at 2.85 Å and 6 Bi at 3.29 Å. Pt has 4 Lu at 2.85 Å and 4 Bi at 2.85 Å. Bi has 4 Pt at 2.85 Å and 6 Lu at 3.29 Å.", "Formation energy: −0.985 eV per atom, from hcp Lu (space group P6_3/mmc), fcc Pt (space group Fm-3m) and rhombohedral Bi (space group R-3m).", "Magnetism: no moments. No lower state came from starting with parallel spins.", "Band gap (MS2): none, as the valence and conduction bands overlap, by at least 0.13 eV. The density of states at the Fermi level, averaged over about 0.1 eV, is 0.05 per eV per atom."]}, "run_times": {"this_calculation": ["VASP, MS2 single point, 3 runs (3 atoms, light settings): from 63 s (4×4×4 k-mesh, spin-polarised) to 2.0 min (7×7×7 k-mesh, spin-polarised) on 4 vCPUs, summing to 4.2 min.", "The learned potential PET-OMat, finite-difference Hessian to precondition DFT's relaxation, 2 runs (3 atoms): 7 to 10 s each on 4 vCPUs.", "VASP, MS2 relaxation (3 atoms, 7×7×7 k-mesh, 3 steps): 4.2 min on 4 vCPUs (AMD EPYC).", "VASP, MS2 relaxation (3 atoms, 12×12×12 k-mesh, 3 steps): 6.4 min on 16 vCPUs (AMD EPYC).", "VASP, MS2 single point with band energies (3 atoms, 9×9×9 k-mesh, bands at 289 k-points): 12 min on 4 vCPUs (AMD EPYC).", "Together these used 3.1 vCPU-hours."]}}